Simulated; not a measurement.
{"formula": "Ti5CoZn4", "space_group": "P4/mmm", "property": "magnetic moments under pressure", "method": {"name": "r²SCAN, from cells of slightly less and more volume with the shape and atoms relaxed, at 0 K", "program": "dft", "known_error": "In our tests of r²SCAN on three strongly magnetic metals, the net moment's fall with pressure was within 12% of the measured one in two of them, but three times too small in YFe₂, and in 29 crystals whose d ln m/d ln V was 1 or more, another meta-GGA found no magnetic order in half, and typically differed by a factor of two in the rest."}, "notes": ["The remaining notes are on the crystal's structure and ground state.", "r²SCAN puts the magnetic metals Cr, Fe and Co too low in energy beside many of their compounds, so one that has been made can seem unstable, most of all where that element is among its competing phases.", "r²SCAN can give a metal moments that are too large, or that the real one lacks, and can choose the wrong order."], "structure": {"cell": {"a": 2.975, "c": 17.002}, "sites": [["Ti", "1a", 0, 0, 0], ["Ti", "2g", 0, 0, 0.2087], ["Ti", "2g", 0, 0, 0.4129], ["Co", "1d", 0.5, 0.5, 0.5], ["Zn", "2h", 0.5, 0.5, 0.1045], ["Zn", "2h", 0.5, 0.5, 0.3118]], "relaxed_in": "r²SCAN", "starting_structure": "a calculated one from the Alexandria database"}, "values": {"log_moment_slope_with_log_volume": 1.14, "hydrostatic_bulk_modulus_GPa": 121}, "ground_state": {"method": "r²SCAN", "program": "dft", "energy_above_hull_meV_per_atom": 28, "magnetic_order": "ferrimagnetic"}, "notes_on_the_results": {"notes": ["With 2% less and more volume (steps of 0.02 in ln V), and the shape and atoms relaxed, in the same magnetic order, the pressure changes by +2.53 and −2.31 GPa, which is a bulk modulus of 121 GPa. Each 1% of volume changes a by 0.26% and c by 0.48%.", "The integral of the spin density's size, which is 0.56 μB per atom, changes by −2.32% when squeezed and by +2.23% when stretched, so d ln m/d ln V is 1.14. The net moment changes by −0.046 and +0.042 μB per formula unit."]}, "run_times": {"this_property": ["r²SCAN relaxation in a fixed cell, 7 runs (10 atoms, 576 k-points, spin-polarised): from 12 s to 38 s (both of those: 1 step) on 16 vCPUs, summing to 2.5 min."]}}